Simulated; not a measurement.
{"formula": "SmNi2As2", "space_group": "I4/mmm", "property": "Bader charges", "method": {"name": "r²SCAN, with Bader's analysis of the density", "program": "our DFT code", "known_error": "In our tests on ten compounds of lanthanides with 4f in the core, our DFT code's charge on the lanthanide was 0.03 to 0.08 e higher than VASP's, and no other element's differed by more."}, "notes": ["A Bader charge is not an oxidation state: in a salt it's usually smaller, and in an alloy it also counts how the atoms share the space.", "Our own script averages the atoms' charges, and gives any maximum of the density on a bond between two like atoms of a non-metal or metalloid to those atoms.", "Electrons between the atoms, as in an electride, count as an atom's unless the density has a maximum there.", "The remaining notes are on the crystal's structure and ground state.", "A real form can lie above another if it is made at high pressure or temperature. DFT can also misrank two forms, as r²SCAN puts rutile above anatase, and hcp Co above bcc.", "Sm is calculated as trivalent, with its 4f electrons held in the core, so their moment and levels are left out. Its PAW file is pslibrary's, regenerated with an added f projector that was set by agreement with VASP."], "caution": "The crystal's structure or ground state is in some doubt; see the notes after the results.", "structure": {"cell": {"a": 4.052, "c": 9.911}, "sites": [["Sm", "2a", 0, 0, 0], ["Ni", "4d", 0, 0.5, 0.25], ["As", "4e", 0, 0, 0.3683]], "relaxed_in": "r²SCAN", "starting_structure": "a calculated one from the Materials Project"}, "values": {"mean_charges_e": {"Sm": 1.59, "Ni": -0.1, "As": -0.7}, "mean_basin_volumes_Å3": {"Sm": 18.0, "Ni": 12.6, "As": 19.1}}, "ground_state": {"method": "r²SCAN", "program": "our DFT code", "energy_above_hull_meV_per_atom": 30, "magnetic_order_without_4f_moments": "none"}, "notes_on_the_results": {"notes": ["The remaining notes are on the crystal's structure and ground state.", "Another structure of this formula, one from the Materials Project in space group P4/nmm, lies 24 meV per atom below the crystal."]}, "run_times": {"this_property": ["Our DFT code, r²SCAN single point with Bader charges (5 atoms, 1,125 k-points): 34 s on 4 vCPUs (Intel Xeon)."]}}